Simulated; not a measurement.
{"material": "amorphous SiO₂/largely crystalline HfO₂ with an oxide layer of 75% W and 25% Mo", "family": "dipole layers between amorphous silica and largely crystalline hafnia", "design": {"dopant": "W", "codopant": "Mo", "share": 25}, "added_cations_1e14_per_cm2": {"Mo": 1.81, "W": 5.44}, "method": "Learned potentials made this structure. NEP89 quenched the two films, and PET-MAD relaxed them, and then, with every mass set to 25 u, melted the middle of the stack at 5000 K, held it at 3200 K for 4.5 ps, cooled it to 1400 K in 9 ps and then to 100 K, and relaxed it. r²SCAN at 500 eV (PAW, Γ point, dipole correction) then relaxed it for up to 12 steps, towards 0.12 eV/Å. Atoms tagged 0 stayed where the potentials put them, and those tagged 2 moved as one body. The undoped stacks' and crystalline oxides' values were calculated beforehand in the DFT code, with the same PAW files. A threshold shift is the vacuum step of a blank, which is the same stack with a layer of HfO₂, less this stack's.", "check_against_measurements": "This method missed its check: for six elements, differences between mean shifts were 0.32 V off, where 0.25 was allowed and predicting no change gives 0.44. That supports a large change's direction, and not its size. The other quantities are unchecked. No measured shift was compared for Mo. No measured shift was compared for W.", "limits": "There is no silicon channel, gate metal or fixed charge, and the layer was put at the interface by hand. The potentials have no explicit long-range electrostatics. PET-MAD's energies favour large dipoles more than r²SCAN's do, so it probably exaggerates differences between layers. The slab's free faces can set its gap. The melt's height is fixed by an assumed volume for each oxide, which the added thickness mostly repeats.", "note": "This is one small glass. Its step scatters from glass to glass by 0.6 to 1.2 V, depending on the layer, so only the mean of many is a prediction. A state's shares are as the DFT code divides it among the atoms, and another division would give other shares.", "zero_of_the_shifts": "The blank only adds HfO₂ to HfO₂, which should shift nothing, yet its vacuum step lies 0.26 ± 0.05 V from that of the stack with no layer, for an unknown cause. So the zero of these shifts is unsure by about that much, and those from the blank were mostly more negative than the measured ones. This layer's mean shift is negative from the blank and positive from the stack with no layer, so the calculation doesn't show which way it moves a threshold.", "threshold_shift_of_all_cells_V": {"mean": -0.197, "standard_error": 0.074, "cells": 125, "mean_from_the_stack_with_no_layer": 0.069}, "r2SCAN": {"vacuum_step_hafnia_less_silica_eV": -0.838, "slab_gap_eV": 2.653, "highest_filled_state_shares": {"Si": 0.0, "O": 0.95, "Hf": 0.05, "W": 0.0, "Mo": 0.0}, "lowest_empty_state_shares": {"Si": 0.0, "O": 0.38, "Hf": 0.02, "W": 0.2, "Mo": 0.39}, "threshold_shift_V": -1.244, "largest_force_left_eV_per_angstrom": 0.104, "dopants": {"Mo": {"effective_coordination_number": 3.71, "oxygen_bond_angstrom": 1.78, "share_of_its_oxygens_on_Si": 0.25, "share_of_its_oxygens_on_Hf": 0.25}, "W": {"effective_coordination_number": 4.66, "oxygen_bond_angstrom": 1.846, "share_of_its_oxygens_on_Si": 0.13, "share_of_its_oxygens_on_Hf": 0.63}}, "Si_O_Si_bridges": 45, "oxygens_on_one_Si": 6, "O_O_bonds": 0}, "structure_from_the_learned_potentials": {"cell_angstrom": [10.5, 10.5, 31.0], "elements": "Si Si Si O O Si O Si O O O O O Si O Si O Si O O O Si O O Si O O O O O Si Si Si O Si Si O Si O O O O Si O Si O O O O O Si Si O O O Si Si O O O Si O O Si O O O O O O O O Hf O O O Hf O O O O O O O O O O O Hf Hf O O O O Hf O Hf Hf Hf Hf Hf O O O O Hf O Hf O Hf Hf O O O O Hf O O Hf O Hf Hf Hf O O Hf Hf O Hf Hf O O O O Hf O O O O O O O O O O O W O W O O W O O O O O W Mo O O O O O O O Mo W O O O W O O O O", "tags": "10000010011110101010001000001111110011000001101000111111111011110110100012221221221222211111122111212121121212221121112221122111221221211122122111111111111111111111111111111111", "positions_angstrom": [[4.432, 6.529, 12.052], [4.351, 6.326, 8.984], [2.448, 8.462, 8.135], [2.838, 4.144, 6.295], [7.627, 9.33, 5.437], [5.653, 1.527, 7.884], [4.997, 0.928, 9.225], [7.677, 0.293, 6.132], [6.146, 0.677, 6.565], [0.278, 6.544, 14.058], [8.558, 5.806, 12.807], [3.933, 6.397, 10.525], [3.787, 7.829, 12.75], [7.079, 5.138, 6.237], [9.024, 0.874, 9.822], [1.261, 4.443, 6.545], [7.04, 2.734, 14.141], [0.442, 7.311, 6.486], [4.275, 9.506, 10.822], [1.574, 8.473, 6.752], [0.241, 3.421, 5.744], [9.214, 2.897, 6.06], [6.966, 4.107, 11.699], [8.537, 1.519, 5.401], [8.112, 7.9, 6.067], [5.745, 7.101, 8.826], [7.882, 7.853, 7.688], [10.353, 6.924, 7.937], [2.082, 4.238, 10.784], [1.949, 8.69, 15.051], [0.091, 7.5, 9.443], [9.253, 10.014, 10.72], [7.378, 5.694, 11.692], [0.316, 6.094, 10.231], [7.291, 6.694, 8.677], [4.309, 4.074, 6.974], [5.406, 9.838, 13.024], [6.812, 0.021, 12.59], [3.362, 9.729, 8.483], [4.557, 2.524, 7.286], [8.149, 4.062, 5.676], [8.451, 0.153, 7.55], [8.473, 1.536, 8.418], [9.48, 8.559, 9.989], [3.758, 0.078, 9.754], [7.405, 5.312, 7.829], [1.457, 8.37, 9.423], [3.285, 7.091, 8.049], [7.002, 2.208, 8.488], [9.685, 7.836, 5.633], [3.981, 9.393, 12.404], [7.281, 2.754, 12.548], [7.802, 6.283, 10.201], [9.874, 9.118, 14.339], [8.881, 2.401, 12.332], [10.255, 3.016, 11.859], [1.587, 0.552, 11.692], [10.209, 3.499, 10.315], [7.918, 9.776, 11.641], [4.376, 4.826, 8.408], [9.802, 5.309, 13.766], [6.047, 6.514, 12.157], [0.167, 10.303, 11.504], [0.816, 4.596, 9.785], [0.984, 4.418, 8.165], [2.437, 0.84, 10.329], [1.096, 2.076, 12.207], [9.368, 2.627, 7.658], [6.512, 1.472, 11.918], [7.318, 6.586, 5.503], [1.026, 5.926, 5.907], [5.529, 4.662, 6.048], [1.148, 10.039, 21.414], [3.829, 6.448, 23.777], [6.316, 1.201, 25.536], [3.829, 9.947, 23.778], [6.588, 3.012, 21.46], [6.359, 6.448, 23.579], [1.112, 6.444, 23.6], [7.798, 4.702, 21.698], [6.316, 4.699, 25.533], [3.517, 1.194, 25.596], [10.288, 8.681, 16.974], [8.756, 8.195, 25.599], [1.071, 4.694, 25.556], [6.316, 8.204, 25.529], [9.086, 2.941, 23.784], [0.082, 0.235, 19.805], [6.774, 9.739, 21.279], [4.225, 8.193, 19.798], [5.267, 8.175, 21.782], [10.417, 4.783, 21.881], [7.846, 6.056, 19.604], [6.358, 9.954, 23.575], [2.368, 6.445, 25.179], [7.847, 1.154, 21.707], [1.275, 6.345, 21.528], [9.197, 4.646, 20.148], [10.204, 1.192, 24.079], [8.434, 9.131, 18.102], [7.609, 9.946, 25.164], [4.367, 3.35, 15.923], [1.113, 9.946, 23.598], [5.201, 4.635, 21.972], [5.394, 6.316, 19.959], [2.368, 2.943, 25.179], [5.532, 3.463, 19.783], [10.201, 4.692, 24.082], [5.234, 10.004, 19.966], [7.609, 6.445, 25.166], [2.368, 9.945, 25.18], [9.085, 9.943, 23.782], [0.47, 8.181, 21.889], [2.467, 4.674, 21.857], [6.361, 2.944, 23.576], [1.457, 2.943, 21.523], [2.957, 2.95, 20.165], [5.21, 1.394, 21.801], [7.609, 2.942, 25.165], [3.516, 8.195, 25.595], [4.947, 4.697, 24.06], [3.929, 4.762, 20.386], [6.806, 6.563, 21.488], [1.113, 2.939, 23.597], [3.832, 2.946, 23.78], [5.302, 3.064, 17.772], [3.88, 1.016, 20.279], [2.804, 9.652, 20.365], [4.946, 8.199, 24.058], [4.948, 1.197, 24.059], [3.577, 4.536, 18.055], [1.072, 8.196, 25.556], [8.755, 4.692, 25.597], [2.227, 7.974, 18.506], [10.202, 8.195, 24.081], [7.883, 8.185, 21.808], [10.324, 1.209, 21.985], [6.975, 8.381, 19.358], [1.072, 1.196, 25.556], [8.758, 1.191, 25.598], [2.365, 1.153, 21.781], [9.086, 6.444, 23.787], [3.515, 4.696, 25.594], [9.83, 8.245, 19.26], [6.242, 5.062, 17.573], [9.405, 2.023, 15.326], [0.624, 7.349, 18.269], [1.24, 3.709, 16.77], [2.992, 4.434, 16.28], [9.276, 4.581, 17.934], [3.328, 5.979, 15.664], [6.516, 6.697, 18.226], [9.447, 4.53, 15.133], [2.278, 3.803, 14.387], [4.332, 1.507, 18.373], [8.089, 2.866, 19.909], [8.077, 0.129, 19.535], [2.627, 3.802, 12.614], [0.391, 8.074, 15.2], [3.744, 2.547, 12.414], [9.787, 2.07, 17.744], [7.698, 7.476, 17.087], [0.443, 5.952, 19.602], [6.879, 2.316, 16.732], [2.615, 10.265, 12.689], [0.681, 6.42, 16.737], [9.956, 3.474, 16.768], [9.219, 1.365, 20.376], [3.768, 5.234, 12.772], [10.472, 2.9, 20.123], [8.002, 10.466, 16.593], [7.773, 1.376, 15.452], [0.198, 4.299, 12.774], [7.515, 0.194, 14.04], [3.009, 6.711, 20.593], [4.95, 7.598, 17.925]]}, "structure_after_r2SCAN": {"cell_angstrom": [10.5, 10.5, 31.0], "elements": "Si Si Si O O Si O Si O O O O O Si O Si O Si O O O Si O O Si O O O O O Si Si Si O Si Si O Si O O O O Si O Si O O O O O Si Si O O O Si Si O O O Si O O Si O O O O O O O O Hf O O O Hf O O O O O O O O O O O Hf Hf O O O O Hf O Hf Hf Hf Hf Hf O O O O Hf O Hf O Hf Hf O O O O Hf O O Hf O Hf Hf Hf O O Hf Hf O Hf Hf O O O O Hf O O O O O O O O O O O W O W O O W O O O O O W Mo O O O O O O O Mo W O O O W O O O O", "tags": "10000010011110101010001000001111110011000001101000111111111011110110100012221221221222211111122111212121121212221121112221122111221221211122122111111111111111111111111111111111", "positions_angstrom": [[4.459, 6.622, 12.026], [4.351, 6.326, 8.984], [2.448, 8.462, 8.135], [2.838, 4.144, 6.295], [7.627, 9.33, 5.437], [5.653, 1.527, 7.884], [5.007, 0.93, 9.218], [7.677, 0.293, 6.132], [6.146, 0.677, 6.565], [0.301, 6.792, 13.885], [8.566, 5.939, 12.748], [3.919, 6.473, 10.514], [3.852, 7.923, 12.752], [7.079, 5.138, 6.237], [9.042, 0.901, 9.812], [1.261, 4.443, 6.545], [7.07, 3.027, 13.996], [0.442, 7.311, 6.486], [4.292, 9.549, 10.819], [1.574, 8.473, 6.752], [0.241, 3.421, 5.744], [9.214, 2.897, 6.06], [7.028, 4.211, 11.536], [8.537, 1.519, 5.401], [8.112, 7.9, 6.067], [5.745, 7.101, 8.826], [7.882, 7.853, 7.688], [10.353, 6.924, 7.937], [2.132, 4.286, 10.744], [1.98, 8.978, 14.786], [0.088, 7.523, 9.444], [9.291, 10.064, 10.735], [7.407, 5.797, 11.635], [0.333, 6.12, 10.228], [7.291, 6.694, 8.677], [4.309, 4.074, 6.974], [5.462, 9.97, 13.009], [6.868, 0.166, 12.589], [3.362, 9.729, 8.483], [4.557, 2.524, 7.286], [8.149, 4.062, 5.676], [8.451, 0.153, 7.55], [8.473, 1.536, 8.418], [9.502, 8.604, 10.004], [3.758, 0.097, 9.741], [7.405, 5.312, 7.829], [1.458, 8.378, 9.416], [3.285, 7.091, 8.049], [7.002, 2.208, 8.488], [9.685, 7.836, 5.633], [4.037, 9.491, 12.412], [7.321, 2.878, 12.412], [7.871, 6.371, 10.166], [9.899, 9.385, 14.06], [8.917, 2.477, 12.282], [10.298, 3.109, 11.862], [1.626, 0.642, 11.676], [10.248, 3.535, 10.304], [7.965, 9.868, 11.674], [4.376, 4.826, 8.408], [9.857, 5.522, 13.661], [6.074, 6.605, 12.084], [0.22, 10.383, 11.473], [0.842, 4.631, 9.776], [0.984, 4.418, 8.165], [2.456, 0.9, 10.296], [1.146, 2.171, 12.203], [9.368, 2.627, 7.658], [6.547, 1.58, 11.834], [7.318, 6.586, 5.503], [1.026, 5.926, 5.907], [5.529, 4.662, 6.048], [1.443, 10.746, 21.149], [4.126, 7.186, 23.525], [6.613, 1.939, 25.284], [4.126, 10.685, 23.527], [6.853, 3.737, 21.219], [6.655, 7.186, 23.328], [1.408, 7.182, 23.349], [8.058, 5.451, 21.463], [6.612, 5.437, 25.282], [3.814, 1.932, 25.345], [10.378, 9.203, 16.699], [9.053, 8.933, 25.348], [1.368, 5.432, 25.305], [6.613, 8.942, 25.278], [9.382, 3.679, 23.533], [0.398, 0.947, 19.549], [7.06, 10.519, 21.11], [4.596, 8.916, 19.584], [5.553, 8.879, 21.54], [10.704, 5.505, 21.65], [8.1, 6.711, 19.304], [6.655, 10.693, 23.324], [2.665, 7.183, 24.928], [8.138, 1.898, 21.462], [1.56, 7.077, 21.272], [9.46, 5.342, 19.942], [10.5, 1.93, 23.828], [8.581, 9.684, 17.984], [7.906, 10.684, 24.912], [4.496, 3.821, 15.71], [1.409, 10.684, 23.347], [5.459, 5.327, 21.721], [5.656, 6.954, 19.726], [2.664, 3.681, 24.928], [5.748, 4.083, 19.537], [10.497, 5.43, 23.83], [5.545, 10.767, 19.77], [7.906, 7.183, 24.915], [2.664, 10.683, 24.929], [9.382, 10.681, 23.531], [0.759, 8.907, 21.646], [2.734, 5.411, 21.615], [6.657, 3.682, 23.325], [1.718, 3.666, 21.282], [3.216, 3.66, 19.95], [5.499, 2.109, 21.596], [7.905, 3.68, 24.914], [3.813, 8.933, 25.344], [5.244, 5.435, 23.809], [4.18, 5.468, 20.164], [7.112, 7.336, 21.212], [1.41, 3.677, 23.346], [4.128, 3.684, 23.529], [5.479, 3.655, 17.541], [4.15, 1.727, 20.063], [3.113, 10.334, 20.119], [5.243, 8.937, 23.806], [5.245, 1.935, 23.808], [3.714, 5.128, 17.803], [1.369, 8.934, 25.305], [9.052, 5.43, 25.346], [2.392, 8.668, 18.154], [10.498, 8.933, 23.83], [8.184, 8.946, 21.578], [10.597, 1.938, 21.709], [7.094, 8.967, 19.199], [1.369, 1.934, 25.305], [9.055, 1.929, 25.347], [2.636, 1.862, 21.53], [9.383, 7.182, 23.536], [3.812, 5.434, 25.343], [10.097, 8.948, 19.074], [6.394, 5.643, 17.278], [9.534, 2.317, 15.248], [0.805, 8.006, 18.018], [1.335, 4.04, 16.7], [3.056, 4.808, 16.105], [9.496, 5.088, 17.758], [3.229, 6.298, 15.32], [6.692, 7.246, 17.972], [9.498, 4.827, 15.072], [2.286, 3.919, 14.306], [4.483, 2.124, 18.115], [8.34, 3.583, 19.696], [8.354, 0.721, 19.389], [2.707, 3.861, 12.565], [0.421, 8.386, 14.974], [3.822, 2.597, 12.406], [9.766, 2.5, 17.763], [7.889, 8.046, 16.886], [0.686, 6.635, 19.382], [7.095, 2.901, 16.578], [2.684, 10.395, 12.661], [0.759, 6.931, 16.56], [10.046, 3.854, 16.683], [9.505, 2.064, 20.079], [3.841, 5.296, 12.721], [10.746, 3.628, 19.868], [7.938, 10.934, 16.538], [7.857, 1.792, 15.34], [0.204, 4.424, 12.735], [7.568, 0.496, 14.008], [3.277, 7.447, 20.297], [5.164, 8.207, 17.681]]}, "run_times": ["melt and quench of 2 cells with the learned potential PET-MAD, 64 runs (176 atoms): 2,081 to 5,469 s each on 4 vCPUs (AMD EPYC, Intel Xeon).", "r²SCAN relaxation, 127 runs (176 atoms): 154 to 815 s each on 16 vCPUs (AMD EPYC, Intel Xeon).", "HSE06 single point, 4 runs (176 atoms): 682 to 804 s each on 16 vCPUs (AMD EPYC, Intel Xeon)."]}